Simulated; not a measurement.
{"formula": "SrSiO3", "space_group": "C2/c", "property": "relaxed structure and ground state", "method": {"name": "r²SCAN+D3", "program": "dft", "in_general": "The crystal is relaxed with density functional theory in a plane-wave PAW code, using r²SCAN+D3, with spin. That is r²SCAN, a meta-GGA functional, with the D3(BJ) correction for dispersion forces. DFT starts from a learned potential's guess (PET-MAD or PET-OMat) where that lies near the starting structure, and from the starting structure too where the guess goes far. A few collinear magnetic orders are tried wherever a moment survives, and the relaxation keeps the starting symmetry unless such an order lowers it. All this is at 0 K, for perfectly ordered crystals, without zero-point energy, spin–orbit coupling or a Hubbard U. D3 adds an attraction between pairs of atoms, whose strength goes by their elements and their numbers of neighbours. It is used with Becke–Johnson damping and without its three-body term. D4 has one, but its pair terms differ too, since they depend on charges and have other fitted numbers. In the binding between layers, chains or molecules, that difference outweighed the triples in about half of 38 crystals that we compared. For some elements the pairs' strength can change abruptly with the number of neighbours, which put steps of up to 75 meV per atom in the energies of their measured crystals as we scaled the cells. Such steps turned up with Cr, Mn, Fe, Co, Ni, Ge, Mo, Tc, Ru, Pd, In, Sn, W, Re, Tl and Pb, though seldom with some of them."}, "values": {"volume_Å3_per_atom": 14.73, "density_g_per_cm3": 3.69, "formation_energy_eV_per_atom": -3.308, "band_gap_eV": 5.37, "least_direct_gap_eV": 5.43, "magnetic_order": "none"}, "structure": {"cell": {"a": 12.282, "b": 7.115, "c": 10.87, "beta": 111.55}, "sites": [["Sr", "4c", 0.25, 0.25, 0], ["Sr", "8f", 0.0866, 0.2412, 0.4991], ["Si", "4e", 0, 0.8326, 0.25], ["Si", "8f", 0.1244, 0.4576, 0.2463], ["O", "4e", 0, 0.3677, 0.25], ["O", "8f", 0.0473, 0.0644, 0.8895], ["O", "8f", 0.1072, 0.3099, 0.7482], ["O", "8f", 0.1272, 0.4077, 0.1046], ["O", "8f", 0.223, 0.4054, 0.3847]], "relaxed_in": "r²SCAN+D3", "starting_structure": "a measured one from the Crystallography Open Database", "before_relaxation": {"space_group": "C2/c", "cell": {"a": 12.333, "b": 7.146, "c": 10.885, "beta": 111.57}, "sites": [["Sr", "4c", 0.25, 0.25, 0], ["Sr", "8f", 0.0873, 0.2396, 0.4992], ["Si", "4e", 0, 0.8319, 0.25], ["Si", "8f", 0.1241, 0.4574, 0.246], ["O", "4e", 0, 0.369, 0.25], ["O", "8f", 0.0468, 0.0658, 0.8888], ["O", "8f", 0.1072, 0.3097, 0.7495], ["O", "8f", 0.1272, 0.4067, 0.1045], ["O", "8f", 0.222, 0.4059, 0.3832]]}}, "measured": ["Measured at 293 K: a = 12.333 Å, b = 7.146 Å, c = 10.885 Å and β = 111.57° (Nishi, Acta Crystallographica C, 1997; COD 2006166). The relaxed volume is 1.0% smaller. In the measured cell, the relaxed fractional coordinates put every atom within 0.02 Å of its measured place."], "notes_on_the_results": {"notes": ["Relaxed SrSiO₃: space group C2/c, 30 atoms in the primitive cell, 14.73 Å³ per atom, 3.69 g/cm³", "Neighbours: Sr1 and Sr2 have 8 O at 2.44 to 2.72 Å. Si1 and Si2 have 4 O at 1.59 to 1.67 Å [SiO₄ tetrahedron, angles 105 to 126°]. O1 and O3 have 2 Si at 1.67 Å (135° apart) and 2 Sr at 2.67 to 2.69 Å. O2, O4 and O5 have 1 Si at 1.59 Å and 3 Sr at 2.44 to 2.72 Å. The shortest Si–Si distance is 3.08 Å and Sr–Si 3.31 Å.", "Formation energy: −3.308 eV per atom, from fcc Sr (space group Fm-3m, ferromagnetic in r²SCAN+D3, unlike the real metal; the moments lower it by about 8 meV per atom), Si (space group Fd-3m) and O₂ molecules.", "Magnetism: no moments survive from a start with parallel spins.", "Band gap (r²SCAN+D3): 5.37 eV, indirect, from a point near k = (0.09, 0, 0.3) to Γ. At their nearest, the two edges' k-points lie 0.21 Å⁻¹ apart. The least direct gap is 5.43 eV, at Γ. Here k is in the reciprocal axes of the conventional cell."]}, "run_times": {"this_calculation": ["r²SCAN+D3 single point, 2 runs (30 atoms): 6 s (24 k-points, spin-polarised) and 10 s (96 k-points) on 16 vCPUs (AMD EPYC).", "r²SCAN+D3 relaxation (30 atoms, 24 k-points, 5 steps): 7 s on 16 vCPUs (AMD EPYC).", "r²SCAN+D3 single point with band energies, 3 runs (30 atoms, 24 k-points): from 5 s (bands at 11 k-points) to 15 s (bands at 52 k-points) on 16 vCPUs (AMD EPYC), summing to 26 s.", "s-dftd3, D3 dispersion energies at several volumes (30 atoms): 1 s on 4 vCPUs (AMD EPYC).", "Together these used 13 vCPU-minutes."]}}